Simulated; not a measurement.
{"material": "Fd-3m YRh₂(111) on Pnma Fe₃C(010)", "family": "joints between two conductors", "design": {"substrate": "Fe3C", "film": "YRh2", "fit": 1}, "method": "One abrupt interface between two stoichiometric slabs in vacuum, at 0 K, with the film strained to the substrate. Indices are on the axes of each space group's standard setting. Each crystal was relaxed beforehand in r²SCAN+rVV10 in VASP. The learned potential PET-MAD ranked its faces and endings, and with D3 chose the arrangement, and but for magnetic metals and some other magnets set the film's thinning and inner displacements and each slab's far face, which DFT holds as they are. r²SCAN+rVV10 in our DFT code (PAW, 480 eV, dipole correction) relaxed up to 6 Å on each side of the interface, and the same atoms of each slab alone, for up to three pairs of endings. The values are those of the pair with the highest work of separation less the cost of its two cuts, which is the potential's less what the bare slabs gain in DFT.", "check_against_measurements": {"summary": "The works were compared with published values for 30 pairs. The 6 pairs of solid elements, whose values rest on estimated surface energies, were 0.27 J/m² off (root mean square), but the 24 of a metal on a carbide, nitride or boride, mostly measured as liquid drops and then raised by 28% (the median by which the solid metals' calculated surface energies exceed their liquids' measured surface tensions), were 1.3 J/m² too high on average, and their differences hardly beat predicting none (1.15 against 1.26 J/m²). The work functions of 41 faces, nearly all of elements, were 0.31 eV off, and 0.11 eV too low on average. Works between other compounds, and the distance, are unchecked. About a fifth of the library was added after this comparison: most of its magnets, ordered alloys and semimetals, every crystal of over 24 atoms, and those with Pr, Nd or a noble gas.", "properties": {"work of separation": {"bar": "missed, with an error in a change of 1.18 J/m², against a bar of 0.45 and 1.44 for predicting no change", "least_change_taken_as_resolved": "1.45 J/m²"}, "contact potential": {"bar": "missed, with an error in a change of 0.41 eV, against a bar of 0.30 and 0.82 for predicting no change", "least_change_taken_as_resolved": "0.45 eV"}}}, "warnings": ["r²SCAN often makes a magnetic metal's moments too large, as it may Fe₃C's.", "Nothing tests how far the two crystals would react in time, or whether this interface could be grown. Other faces, endings or oxygen contents can give very different values."], "substrate": {"formula": "Fe3C", "space_group": "Pnma", "lattice_lengths_A": [5.168, 6.52, 4.538], "face": "(010)", "cells_in_the_ending": 1, "outer_planes_before_relaxing": "Fe₂, Fe₂ at 0.8 Å, Fe₂C₂ at 2.0 Å", "on_the_relaxed_bare_face": "each element's outermost atom lies at a depth of 0.0 Å for Fe and 2.1 Å for C", "bare_work_function_eV": 4.37}, "film": {"formula": "YRh2", "space_group": "Fd-3m", "lattice_lengths_A": [7.482, 7.482, 7.482], "face": "(111)", "cells_in_the_ending": 1, "outer_planes_before_relaxing": "Y, Rh at 0.5 Å, Y at 1.1 Å, Rh₃ at 2.7 Å", "on_the_relaxed_bare_face": "each element's outermost atom lies at a depth of 0.0 Å for Y and 0.5 Å for Rh", "note": "The lattice lengths are the unstrained crystal's, and the bare levels the strained film's.", "bare_work_function_eV": 3.62}, "fit": "2 cells of YRh₂(111) on 2 of Fe₃C(010), with [10-1] along [100], in 46.9 Å² and 100 atoms; the film is strained by −0.9% and −2.3% in the plane and +1.6% along its normal", "values": {"work_of_separation_J_per_m2": 3.87, "shortest_distance_across_A": 2.51, "contact_potential_eV": -0.75}, "standard_errors": {"work_of_separation_J_per_m2": 0.09, "contact_potential_eV": 0.12, "shortest_distance_across_A": 0.09}, "definitions": {"work_of_separation_J_per_m2": "The energy to part the interface into two relaxed slabs, with the film still strained.", "shortest_distance_across_A": "The shortest distance between an atom of the substrate and one of the film.", "contact_potential_eV": "The film's work function less the substrate's, on the bare faces that join.", "standard_errors": "Rough allowances for tied endings, a field in a slab, charge in r²SCAN's bands or a semimetal's gap on the k-mesh. They aren't statistical, and leave out the method's own error."}, "search": ["the learned potential PET-MAD, with D3's dispersion, relaxed 72 placings of 9 pairs of endings, and has a work of separation of 4.46 J/m² for this one", "Fe₃C ends, before relaxing and in one cell of its face, in Fe₂, Fe₂ at 0.8 Å, Fe₂C₂ at 2.0 Å", "YRh₂ ends, before relaxing and in one cell of its face, in Y, Rh at 0.5 Å, Y at 1.1 Å, Rh₃ at 2.7 Å", "the potential has no spin, and was given Cr in place of Fe", "in the search, magnetic Fe₃C kept its bulk's structure throughout"], "other_endings": ["in the same DFT with YRh₂ ending in Rh, Y at 0.5 Å, Rh₃ at 2.2 Å, which ranks 0.02 J/m² behind: contact potential −1.00 eV and work of separation 3.71 J/m², with a bare work function of 3.38 eV for YRh₂ and Rh–Fe nearest across (its joined cell's furthest atom, of Fe, moved 0.32 Å)", "in the same DFT with Fe₃C ending in Fe₂, Fe₂C₂ at 1.2 Å, Fe₂ at 2.5 Å and YRh₂ ending in Rh, Y at 0.5 Å, Rh₃ at 2.2 Å, which ranks 0.11 J/m² behind: contact potential −0.84 eV and work of separation 3.70 J/m², with a bare work function of 4.22 eV for Fe₃C, a bare work function of 3.38 eV for YRh₂ and Rh–Fe nearest across (its joined cell's furthest atom, of Rh, moved 2.33 Å; less sure, for a rearranged joined cell)", "another pair of endings ties with the first, in this ranking or in the potential's alone, so its values could have come first"], "bonding": "shortest distance across 2.51 Å (Rh–Fe, the film's atom first); contacts within 1.17 times their covalent radii and 0.7 Å of both atoms' shortest: Rh–Fe 12.8 per nm² at 2.51–3.07 Å, Y–Fe 29.8 per nm² at 2.73–3.60 Å", "magnetism": ["bulk Fe₃C is ferromagnetic, with 2.4 to 2.5 µB on Fe and 7.0 µB for each formula unit, which came lowest from 7 collinear starts in VASP's r²SCAN before it was relaxed, by 139 meV for each magnetic atom; longer and non-collinear orders weren't tried, and the real crystal's may differ", "in our DFT code's spheres, which differ from VASP's, its magnetic atoms nearest the interface have 2.8 to 3.0 µB on Fe, against 2.5 to 3.0 µB on Fe at the bare face; inside the slab they have 2.3 to 2.4 µB on Fe", "with spins started as in the bulk, the joined cell has 113.8 µB, and its parts 115.7"], "moments_of_the_structures_atoms_bohr_magnetons": [2.68, 2.67, -0.21, -0.21, 2.36, 2.36, 2.25, 2.26, 2.46, 2.46, -0.18, -0.17, 2.32, 2.32, 2.3, 2.3, 2.45, 2.43, -0.18, -0.18, 2.35, 2.35, 2.51, 2.19, 2.3, 2.35, -0.15, -0.16, 2.85, 2.01, 2.91, 2.93, 2.67, 2.67, -0.21, -0.21, 2.36, 2.36, 2.25, 2.25, 2.45, 2.45, -0.17, -0.18, 2.32, 2.32, 2.29, 2.29, 2.44, 2.45, -0.17, -0.17, 2.3, 2.29, 2.19, 2.48, 2.28, 2.25, -0.16, -0.15, 2.05, 2.84, 2.96, 2.95, -0.23, -0.23, -0.18, 0.02, 0.04, 0.01, 0.01, 0.01, 0.01, -0.0, -0.02, 0.0, 0.0, 0.01, -0.0, -0.05, 0.31, -0.12, -0.23, -0.23, -0.18, 0.02, 0.03, 0.01, 0.01, 0.01, 0.01, -0.0, -0.02, 0.0, -0.01, 0.01, 0.01, -0.06, 0.32, -0.12], "structure": {"cell_A": [[0.0, 5.168, 0.0], [-9.077, 0.0, 0.0], [0.0, 0.0, 38.4]], "symbols": "Fe Fe C C Fe Fe Fe Fe Fe Fe C C Fe Fe Fe Fe Fe Fe C C Fe Fe Fe Fe Fe Fe C C Fe Fe Fe Fe Fe Fe C C Fe Fe Fe Fe Fe Fe C C Fe Fe Fe Fe Fe Fe C C Fe Fe Fe Fe Fe Fe C C Fe Fe Fe Fe Rh Rh Rh Y Rh Y Rh Rh Rh Y Rh Y Rh Rh Rh Y Rh Y Rh Rh Rh Y Rh Y Rh Rh Rh Y Rh Y Rh Rh Rh Y Rh Y", "substrate_atoms": 64, "positions_from_the_learned_potential_A": [[-0.74, 4.97, 6.8], [-1.53, 2.39, 6.8], [-4.26, 3.23, 6.8], [-2.55, 0.65, 6.8], [-3.8, 1.68, 8.03], [-3.01, 4.26, 8.03], [-0.74, 3.49, 8.83], [-1.53, 0.91, 8.83], [-3.8, 0.2, 10.06], [-3.01, 2.78, 10.06], [-0.28, 1.94, 10.06], [-1.99, 4.52, 10.06], [-1.53, 0.91, 11.29], [-0.74, 3.49, 11.29], [-3.01, 4.26, 12.09], [-3.8, 1.68, 12.09], [-0.74, 4.97, 13.32], [-1.53, 2.39, 13.32], [-4.26, 3.23, 13.32], [-2.55, 0.65, 13.32], [-3.8, 1.68, 14.55], [-3.01, 4.26, 14.55], [-0.74, 3.49, 15.35], [-1.53, 0.91, 15.35], [-3.8, 0.2, 16.58], [-3.01, 2.78, 16.58], [-0.28, 1.94, 16.58], [-1.99, 4.52, 16.58], [-1.53, 0.91, 17.81], [-0.74, 3.49, 17.81], [-3.01, 4.26, 18.61], [-3.8, 1.68, 18.61], [-5.28, 4.97, 6.8], [-6.07, 2.39, 6.8], [-8.79, 3.23, 6.8], [-7.09, 0.65, 6.8], [-8.34, 1.68, 8.03], [-7.54, 4.26, 8.03], [-5.28, 3.49, 8.83], [-6.07, 0.91, 8.83], [-8.34, 0.2, 10.06], [-7.55, 2.78, 10.06], [-4.82, 1.94, 10.06], [-6.52, 4.52, 10.06], [-6.07, 0.91, 11.29], [-5.28, 3.49, 11.29], [-7.54, 4.26, 12.09], [-8.34, 1.68, 12.09], [-5.28, 4.97, 13.32], [-6.07, 2.39, 13.32], [-8.79, 3.23, 13.32], [-7.09, 0.65, 13.32], [-8.34, 1.68, 14.55], [-7.54, 4.26, 14.55], [-5.28, 3.49, 15.35], [-6.07, 0.91, 15.35], [-8.34, 0.2, 16.58], [-7.55, 2.78, 16.58], [-4.82, 1.94, 16.58], [-6.52, 4.52, 16.58], [-6.07, 0.91, 17.81], [-5.28, 3.49, 17.81], [-7.54, 4.26, 18.61], [-8.34, 1.68, 18.61], [-3.32, 1.64, 31.6], [-3.32, 4.22, 31.6], [-1.03, 0.34, 31.6], [-1.05, 2.93, 30.38], [-2.55, 0.35, 29.49], [-4.06, 2.93, 29.02], [-1.77, 4.21, 27.37], [-1.77, 1.65, 27.36], [-4.07, 0.34, 27.36], [-4.05, 2.93, 25.72], [-1.02, 2.93, 25.13], [-2.53, 0.35, 24.69], [-0.24, 1.62, 22.96], [-0.22, 4.23, 22.99], [-2.53, 2.95, 22.97], [-2.5, 0.39, 21.48], [-8.53, 0.32, 20.59], [-1.04, 2.96, 20.51], [-7.86, 4.23, 31.6], [-7.86, 1.63, 31.6], [-5.57, 2.92, 31.6], [-5.58, 0.34, 30.38], [-7.09, 2.93, 29.49], [-8.6, 0.34, 29.02], [-6.31, 1.62, 27.37], [-6.31, 4.23, 27.36], [-8.6, 2.93, 27.36], [-8.59, 0.35, 25.72], [-5.58, 0.35, 25.12], [-7.06, 2.93, 24.65], [-4.79, 4.19, 22.98], [-4.76, 1.63, 22.96], [-7.07, 0.34, 22.92], [-7.03, 2.85, 21.4], [-3.96, 2.97, 20.61], [-5.48, 0.24, 20.47]], "relaxed_positions_A": [[-0.74, 4.97, 6.8], [-1.53, 2.39, 6.8], [-4.26, 3.23, 6.8], [-2.55, 0.65, 6.8], [-3.8, 1.68, 8.03], [-3.01, 4.26, 8.03], [-0.74, 3.49, 8.83], [-1.53, 0.91, 8.83], [-3.8, 0.2, 10.06], [-3.01, 2.78, 10.06], [-0.28, 1.94, 10.06], [-1.99, 4.52, 10.06], [-1.53, 0.91, 11.29], [-0.74, 3.49, 11.29], [-3.01, 4.26, 12.09], [-3.8, 1.68, 12.09], [-0.74, 4.97, 13.32], [-1.53, 2.39, 13.32], [-4.26, 3.23, 13.32], [-2.55, 0.65, 13.32], [-3.77, 1.7, 14.57], [-3.03, 4.28, 14.57], [-0.73, 3.53, 15.29], [-1.52, 0.9, 15.47], [-3.73, 0.26, 16.64], [-3.09, 2.85, 16.67], [-0.22, 1.87, 16.56], [-2.01, 4.51, 16.56], [-1.3, 0.64, 18.14], [-0.85, 3.34, 17.62], [-3.35, 4.36, 18.7], [-3.56, 1.73, 18.7], [-5.28, 4.97, 6.8], [-6.07, 2.39, 6.8], [-8.79, 3.23, 6.8], [-7.09, 0.65, 6.8], [-8.34, 1.68, 8.03], [-7.54, 4.26, 8.03], [-5.28, 3.49, 8.83], [-6.07, 0.91, 8.83], [-8.34, 0.2, 10.06], [-7.55, 2.78, 10.06], [-4.82, 1.94, 10.06], [-6.52, 4.52, 10.06], [-6.07, 0.91, 11.29], [-5.28, 3.49, 11.29], [-7.54, 4.26, 12.09], [-8.34, 1.68, 12.09], [-5.28, 4.97, 13.32], [-6.07, 2.39, 13.32], [-8.79, 3.23, 13.32], [-7.09, 0.65, 13.32], [-8.38, 1.64, 14.52], [-7.51, 4.22, 14.52], [-5.29, 3.48, 15.46], [-6.09, 0.94, 15.29], [-8.34, 0.16, 16.54], [-7.56, 2.76, 16.53], [-4.81, 1.91, 16.55], [-6.6, 4.45, 16.53], [-5.98, 0.76, 17.63], [-5.55, 3.24, 18.1], [-7.89, 4.32, 18.64], [-8.07, 1.74, 18.62], [-3.45, 1.79, 31.61], [-3.45, 4.36, 31.61], [-1.16, 0.49, 31.61], [-1.18, 3.07, 30.38], [-2.68, 0.49, 29.5], [-4.19, 3.07, 29.03], [-1.91, 4.35, 27.37], [-1.9, 1.79, 27.37], [-4.2, 0.49, 27.36], [-4.18, 3.08, 25.73], [-1.15, 3.08, 25.15], [-2.66, 0.49, 24.68], [-0.38, 1.77, 22.99], [-0.38, 4.36, 22.97], [-2.66, 3.07, 22.99], [-2.64, 0.49, 21.48], [-8.69, 0.49, 20.7], [-1.13, 3.07, 20.33], [-7.99, 4.37, 31.61], [-7.99, 1.78, 31.61], [-5.7, 3.07, 31.61], [-5.72, 0.49, 30.38], [-7.22, 3.08, 29.5], [-8.73, 0.49, 29.03], [-6.45, 1.77, 27.37], [-6.44, 4.38, 27.37], [-8.74, 3.07, 27.36], [-8.72, 0.49, 25.73], [-5.71, 0.49, 25.14], [-7.2, 3.07, 24.66], [-4.92, 4.36, 22.99], [-4.93, 1.79, 22.98], [-7.2, 0.48, 22.94], [-7.18, 3.06, 21.44], [-4.12, 3.08, 20.74], [-5.66, 0.47, 20.33]], "largest_force_eV_per_A": 0.079}, "run_times": ["structure search with the learned potential PET-MAD and D3 (100 atoms): 237 s on 16 vCPUs (AMD EPYC).", "r²SCAN+rVV10 relaxation of a slab in our DFT code, 3 runs (100 atoms): 3,707 to 3,969 s each on 16 vCPUs (AMD EPYC).", "r²SCAN+rVV10 single point of a slab in our DFT code (100 atoms): 3,254 s on 60 vCPUs (Intel Xeon).", "r²SCAN+rVV10 relaxation of a slab in our DFT code, 5 runs (36 to 100 atoms): 60 to 2,522 s each on 16 vCPUs (AMD EPYC, Intel Xeon).", "r²SCAN+rVV10 single point of a slab in our DFT code, 3 runs (36 to 64 atoms): 38 to 151 s each on 16 vCPUs (AMD EPYC).", "r²SCAN+rVV10 relaxation of a slab in our DFT code (36 atoms): 153 s on 16 vCPUs (AMD EPYC).", "r²SCAN+rVV10 single point of a slab in our DFT code (36 atoms): 66 s on 16 vCPUs (AMD EPYC).", "r²SCAN+rVV10 single point of a slab in our DFT code, 2 runs (100 atoms): 318 to 474 s each on 60 vCPUs (Intel Xeon)."]}